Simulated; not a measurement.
{"formula": "Ge5Te4Se", "space_group": "C2/m", "property": "surface energy and band edges", "of": {"face": "(3 1 -2)", "termination": "Ge5Te4Se, with Ge5Te4Se at 2.93 Å beneath it as cut"}, "method": {"name": "r²SCAN+rVV10 on a slab, with HSE06 for the band edges that are marked so", "program": "dft", "known_error": "In our tests on ten faces, ionisation energies were on average 0.4 eV off in HSE06 and 0.8 in r²SCAN, and up to 1.1 and 1.7 too low (MgO), and seven faces' affinities 0.3 and 0.4 eV off on average, and up to 0.9 and 1.2; the surface energy is untested."}, "notes": ["The cut breaks 9.3 Ge–Te (2.94 to 2.97 Å) and 2.3 Ge–Se (2.86 Å) bonds per nm², for the two new faces together.", "The slab is bare and stoichiometric. A learned potential (PET-OMat) chose its cut and starting positions, from which r²SCAN+rVV10 relaxed it, with its middle held. A reconstruction may have been missed.", "The remaining notes are on the crystal's structure and ground state.", "With spin–orbit coupling a gap in r²SCAN+rVV10 is usually too narrow, so it needn't be nearer the real one than the gap without."], "caution": "Some of these results are doubtful; see the notes after them.", "structure": {"cell": {"a": 13.752, "b": 4.152, "c": 10.154, "beta": 119.47}, "sites": [["Ge", "2a", 0, 0, 0], ["Ge", "4i", 0.1961, 0, 0.7915], ["Ge", "4i", 0.4053, 0, 0.5943], ["Te", "4i", 0.1962, 0, 0.3038], ["Te", "4i", 0.3963, 0, 0.0964], ["Se", "2c", 0, 0, 0.5]], "relaxed_in": "r²SCAN+rVV10", "starting_structure": "a calculated one from the Alexandria database", "slab": {"atoms": 60, "thickness_A": 17.6, "surface_cell": {"a": 9.28, "b": 9.27, "gamma": 90.0}}}, "values": {"surface_energy_J_per_m2": null, "ionisation_energy_eV": 4.06, "electron_affinity_eV": 3.94, "ionisation_energy_hse06_eV": 4.16, "electron_affinity_hse06_eV": 3.75, "gap_at_face_eV": 0.13, "tensile_surface_stress_averaged_over_directions_N_per_m": -1.0, "outer_atoms_move_out_from_slab_middle_A": {"Ge": -0.13, "Te": 0.12, "Se": -0.1}}, "ground_state": {"method": "r²SCAN+rVV10", "program": "dft", "energy_above_hull_meV_per_atom": 61, "magnetic_order": "none"}, "notes_on_the_results": {"notes": ["Relaxed in a learned potential, the crystal would itself distort in this face's cell. That may have lowered the surface energy by up to 0.06 J/m², so it isn't given as a value. The slab's free planes may have distorted too, so its other values are less sure.", "The surface stress isn't converged with thickness: a thinner slab gives -0.5 N/m.", "The values leave out spin–orbit coupling, which takes the crystal's gap from 0.13 to 0.00 eV, and can move both band edges. If it inverts the bands, the real face may have states that cross the gap.", "The remaining notes are on the crystal's structure and ground state.", "In r²SCAN+rVV10, a gap as narrow as this crystal's is often half the real one, or less."]}, "run_times": {"this_property": ["The learned potential PET-OMat, first guess at the structure, which DFT may not use (10 atoms): 6 s on 4 vCPUs (AMD EPYC).", "The learned potential PET-OMat, screening and relaxations of candidate slabs, 3 runs (at most 128 atoms): from 48 s (1 face) to 4.2 min (18 faces) on 16 vCPUs, summing to 6.0 min.", "r²SCAN+rVV10 relaxation in a fixed cell, 8 runs (cell with vacuum): from 66 s (40 atoms, 9 k-points, 5 steps) to 6.3 min (100 atoms, 6 k-points, 6 steps) on 16 vCPUs (Intel Xeon), summing to 23 min.", "r²SCAN+rVV10 single point, 17 runs: from 13 s (10 atoms, 168 k-points) to 5.5 min (100 atoms, 8 k-points, cell with vacuum) on 16 vCPUs, summing to 23 min.", "r²SCAN+rVV10 single point (10 atoms, 144 k-points): 51 s on 4 vCPUs (Intel Xeon).", "r²SCAN+rVV10 single point with band energies, 4 runs (cell with vacuum): from 2.1 min (60 atoms, 14 k-points, bands at 15 k-points) to 8.9 min (100 atoms, 8 k-points, bands at 14 k-points) on 16 vCPUs (Intel Xeon), summing to 21 min.", "r²SCAN+rVV10 single point with band energies, 2 runs (10 atoms, bands at 1 k-point): 23 s (81 k-points) and 27 s (108 k-points) on 4 vCPUs (Intel Xeon).", "HSE06 single point with band energies (10 atoms, 81 k-points, bands at 6 k-points): 62 s on 16 vCPUs (Intel Xeon).", "HSE06 single point with band energies (10 atoms, 81 k-points, bands at 5 k-points): 47 s on 16 vCPUs (AMD EPYC).", "HSE06 single point, 4 runs (4 k-points, cell with vacuum): from 2.3 min (40 atoms) to 10 min (60 atoms) on 16 vCPUs (Intel Xeon), summing to 27 min.", "Together these used 27 vCPU-hours.", "These runs were for 5 cuts of its faces together."]}}